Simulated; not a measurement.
{"formula": "ScCr3O9", "space_group": "Cc", "property": "magnetic ground state among collinear orders", "method": {"name": "r²SCAN+U (U = 1 eV on Cr)", "program": "dft", "known_error": "On oxides and halides with a U in our tests, it told rightly whether a magnet has a net moment or is an antiferromagnet in 158 of 184, missed measured ordered moments by 0.3 μB on average, and gave an order to 10 of 11 that really have none. Its competing phases and elements may have used any of our builds. Put on one zero, their energies agreed within 0.13 meV per atom in nine of ten, but about one magnetic run in fifty ended in another state."}, "notes": ["The moments are spins alone, and a site's is that within a sphere whose radius is about 0.4 of its atom's shortest bond.", "A label such as Cr1 counts that element's sites, in the structure's order."], "caution": "Some of these results are doubtful; see the notes after them.", "structure": {"cell": {"a": 14.188, "b": 7.059, "c": 10.241, "beta": 125.8}, "sites": [["Sc", "4a", 0, 0.2409, 0], ["Cr", "4a", 0.1344, 0.413, 0.8238], ["Cr", "4a", 0.2569, 0.0425, 0.7601], ["Cr", "4a", 0.364, 0.4008, 0.679], ["O", "4a", 0.0284, 0.3427, 0.8342], ["O", "4a", 0.0975, 0.4546, 0.1687], ["O", "4a", 0.1441, 0.0636, 0.1027], ["O", "4a", 0.232, 0.4622, 0.4986], ["O", "4a", 0.2108, 0.2138, 0.833], ["O", "4a", 0.3322, 0.1685, 0.7034], ["O", "4a", 0.3514, 0.0993, 0.4076], ["O", "4a", 0.3888, 0.468, 0.3267], ["O", "4a", 0.4676, 0.3928, 0.6539]], "relaxed_in": "r²SCAN+U (U = 1 eV on Cr)", "starting_structure": "a calculated one from the Alexandria database"}, "values": {"magnetic_order": "antiferromagnetic", "kind_of_order_is_decided_in_this_method": false, "net_moment_μB_per_formula_unit": 0.0, "site_moments_μB": {"Cr1": [0.73, -0.73], "Cr2": [0.8, -0.8], "Cr3": [0.72, -0.72], "O2": [0.04, -0.04], "O5": [0.04, -0.04], "O6": [0.04, -0.04], "O8": [0.05, -0.05], "O9": [0.03, -0.03]}, "list_of_orders": [{"order": "the ground state's order (spins opposed in none of the Cr2–Cr3 pairs at 3.30 Å, none of the Cr1–Cr2 pairs at 3.41 Å, all of the Cr1–Cr3 pairs at 3.42 Å and none at 4.70 Å)", "energy_meV_per_magnetic_atom": -13.3}, {"order": "spins opposed in none of the Cr2–Cr3 pairs at 3.30 Å, none of the Cr1–Cr2 pairs at 3.41 Å, all of the Cr1–Cr3 pairs at 3.42 Å and all at 4.70 Å", "energy_meV_per_magnetic_atom": -12.2}, {"order": "parallel spins", "energy_meV_per_magnetic_atom": 0}, {"order": "spins opposed in all of the Cr2–Cr3 pairs at 3.30 Å, all of the Cr1–Cr2 pairs at 3.41 Å, all of the Cr1–Cr3 pairs at 3.42 Å and none at 4.70 Å", "energy_meV_per_magnetic_atom": 31}]}, "ground_state": {"method": "r²SCAN+U", "program": "dft", "energy_above_hull_meV_per_atom": 129}, "notes_on_the_results": {"notes": ["By their coarse meshes of k-points, the list's energies can be several meV off.", "The magnetic order is undecided, since the lowest states are too close to rank with confidence. One of them has a net moment of 3.0 μB per formula unit, and the values are for another. Spins are parallel out to 3.30 Å, and opposed in all of the Cr1–Cr3 pairs at 3.42 Å and in none at 4.30 Å. The pairs that O bridges at over 140° are Cr–O–Cr at 3.30 Å (142°), all parallel; and Cr–O–Cr at 3.41 Å (156 to 159°), half opposed.", "This is the lowest state found from 33 collinear starts. The list's distances and energies, per Cr, are from rougher runs with fewer k-points, on one structure close to the final one. With the two compared states relaxed and with the full k-points, this state lies 0.9 meV per Cr below parallel spins. The gap depends on the order: in r²SCAN+U and on the same k-points, another state, with a net moment of 3.0 μB per formula unit, has a gap that is 0.22 eV narrower. The list leaves out further states, from +2.8 up.", "The electrons with a U may settle in several states, and this is the lowest that a search found in this cell.", "In our tests on oxides of tetravalent or pentavalent Cr, so narrow a gap in r²SCAN with a U was typically a quarter of HSE06's. So it may be several times too narrow, though the only one that we could set against measurement was too wide."]}}